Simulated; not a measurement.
{"formula": "La2Ni3AgGa4", "space_group": "P-4m2", "property": "plasma frequency and Fermi velocity", "method": {"name": "r²SCAN", "program": "The DFT code and BoltzTraP2 26.3.1", "known_error": "In our tests on 28 metals, its plasma frequencies missed the measured ones by 13% in the median and were mostly too high, most of all in the magnets Fe and FeSn, at 1.7 and 2.6 times the measured."}, "notes": ["BoltzTraP2 interpolated the bands from 288 irreducible k-points. The sums over the Fermi surface are at 300 K, without spin–orbit coupling. The plasma frequency is Drude's, unscreened. All electrons are taken to have one mean free path λ, which isn't calculated. Correlations that make electrons heavier are left out."], "structure": {"cell": {"a": 4.271, "c": 10.002}, "sites": [["La", "2g", 0, 0.5, 0.2574], ["Ni", "1a", 0, 0, 0], ["Ni", "2g", 0, 0.5, 0.6226], ["Ag", "1b", 0.5, 0.5, 0], ["Ga", "1c", 0.5, 0.5, 0.5], ["Ga", "1d", 0, 0, 0.5], ["Ga", "2g", 0, 0.5, 0.8619]], "relaxed_in": "r²SCAN", "starting_structure": "a calculated one from the Alexandria database"}, "values": {"plasma_frequency_eV": 4.12, "rms_fermi_velocity_1e5_m_per_s": 4.0, "resistivity_times_mean_free_path_1e-16_ohm_m2": 12.2, "lowest_plasma_frequency_eV": 3.05, "highest_plasma_frequency_eV": 4.56, "resistivity_times_mean_free_path_along_best_axis_1e-16_ohm_m2": 9.7, "resistivity_times_mean_free_path_along_worst_axis_1e-16_ohm_m2": 24.8}, "ground_state": {"method": "r²SCAN", "program": "dft", "energy_above_hull_meV_per_atom": 55, "magnetic_order": "none"}, "notes_on_the_results": {"notes": ["The plasma frequency is 4.56 eV in the ab plane and 3.05 along c, with a root mean square of 4.12. On their own k-mesh, these sums have 0.74 states per eV and atom at the Fermi level.", "The resistivity times λ is 9.70 × 10⁻¹⁶ Ω m² in the ab plane and 24.8 along c, with a harmonic mean of 12.2."]}, "run_times": {"this_property": ["r²SCAN single point with band energies (10 atoms, 256 k-points, bands at 50 k-points): 25 s on 4 vCPUs (AMD EPYC).", "r²SCAN single point with band energies, 4 runs (10 atoms, 256 k-points): from 12 s (bands at 126 k-points) to 36 s (bands at 320 k-points) on 16 vCPUs (AMD EPYC), summing to 1.7 min.", "BoltzTraP2, band interpolation and Boltzmann transport, 3 runs (10 atoms, 10 bands): from 6 s (50 irreducible k-points) to 7 s (288 irreducible k-points) on 4 vCPUs (AMD EPYC), summing to 20 s.", "Together these used 30 vCPU-minutes."]}}